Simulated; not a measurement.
{"formula": "MgZnSe2", "space_group": "I-42d", "property": "Seebeck coefficient against doping and temperature", "of": {"carriers": "electrons"}, "method": {"name": "Boltzmann equation at a constant relaxation time, on r²SCAN's bands with spin–orbit coupling and without rVV10", "program": "The DFT code and BoltzTraP2 26.3.1"}, "notes": ["BoltzTraP2 interpolated the bands from 107 k-points that symmetry leaves distinct, and misses further points near the edges by about 1 meV.", "Each mass is that of one parabolic band with as many electrons and the same conductivity or Seebeck coefficient.", "The values without an axis are for grains of all orientations side by side.", "While one sign of carrier conducts, the coefficient depends on how the relaxation time changes with energy, and not on its length. The second set of values has scattering in proportion to the density of states, which in doped crystals missed measurements by more, nearly always falling short, and sometimes had the wrong sign.", "The highest power factor is sought among the dopings of 10¹⁷ to 10²¹ per cm³ that give the coefficient the carriers' own sign, and leave the Fermi level within 0.5 eV of the gap.", "Doping only moves the Fermi level in the static crystal's bands, which is crude at 10²¹ per cm³. Phonon drag and polarons are left out, and whether the crystal can be so doped or so heated isn't calculated.", "The remaining notes are on the crystal's structure and ground state.", "The gap in r²SCAN+rVV10 is typically 20 to 30% too narrow, by our tests."], "caution": "Some of these results are doubtful; see the notes after them.", "structure": {"cell": {"a": 5.8, "c": 11.514}, "sites": [["Mg", "4a", 0, 0, 0], ["Zn", "4b", 0, 0, 0.5], ["Se", "8d", 0.2657, 0.25, 0.125]], "relaxed_in": "r²SCAN+rVV10", "starting_structure": "a calculated one from the Alexandria database"}, "values": {"net_doping_per_cm3": [1e+18, 1e+19, 1e+20, 1e+21], "seebeck_coefficient_microvolt_per_K": {"300 K": [-275, -108, -28, null], "600 K": [-365, -180, -56, null], "900 K": [-420, -229, -82, null]}, "seebeck_coefficient_with_scattering_by_density_of_states_microvolt_per_K": {"300 K": [-226, -73, -11, null], "600 K": [-312, -132, -23, null], "900 K": [-364, -175, -38, null]}, "seebeck_coefficient_by_axis_microvolt_per_K": {"a": {"300 K": [-275, -108, -28, null], "600 K": [-365, -180, -56, null], "900 K": [-420, -229, -82, null]}, "c": {"300 K": [-275, -108, -28, null], "600 K": [-365, -180, -56, null], "900 K": [-420, -229, -82, null]}}, "conductivity_over_relaxation_time_1e18_per_ohm_m_s": {"300 K": [0.15, 1.4, 12, null], "600 K": [0.14, 1.4, 11, null], "900 K": [0.13, 1.3, 11, null]}, "conductivity_over_relaxation_time_by_axis_1e18_per_ohm_m_s": {"a": {"300 K": [0.15, 1.4, 12, null], "600 K": [0.14, 1.4, 11, null], "900 K": [0.13, 1.3, 11, null]}, "c": {"300 K": [0.15, 1.4, 12, null], "600 K": [0.14, 1.4, 11, null], "900 K": [0.14, 1.3, 11, null]}}, "fermi_level_above_the_conduction_band_bottom_eV": {"300 K": [-0.01, 0.08, 0.38, null], "600 K": [-0.09, 0.06, 0.37, null], "900 K": [-0.18, 0.02, 0.35, null]}, "conductivity_mass_in_electron_masses": {"300 K": [0.19, 0.2, 0.24, null], "600 K": [0.2, 0.2, 0.25, null], "900 K": [0.21, 0.21, 0.25, null]}, "seebeck_mass_in_electron_masses": {"300 K": [0.18, 0.18, 0.2, null], "600 K": [0.18, 0.19, 0.2, null], "900 K": [0.19, 0.19, 0.21, null]}, "highest_power_factor_over_relaxation_time_1e10_W_per_m_K2_s": {"300 K": 1.7, "600 K": 4.7, "900 K": 8.4}, "doping_at_that_power_factor_per_cm3": {"300 K": 7e+18, "600 K": 2e+19, "900 K": 4e+19}, "seebeck_coefficient_at_that_power_factor_microvolt_per_K": {"300 K": -131, "600 K": -135, "900 K": -138}, "gap_of_these_bands_eV": 2.52}, "ground_state": {"method": "r²SCAN+rVV10", "program": "dft", "energy_above_hull_meV_per_atom": 25, "magnetic_order": "none"}, "notes_on_the_results": {"notes": ["The bands have a gap of 2.52 eV, against a gap of 2.64 eV without spin–orbit coupling.", "Within 0.3 eV of their bottom, the conduction bands have minima at Γ (one valley).", "A null Seebeck coefficient at one doping is where the Fermi level would lie over 0.5 eV beyond the gap, which wasn't calculated."], "on_the_method": {"known_error": "In our only tests with gaps over 1 eV in r²SCAN, on three oxides and TiCoSb, whose gaps reach 2.2 eV, it fell short of all 14 measured coefficients, typically by a third."}}, "run_times": {"this_property": ["r²SCAN single point, 2 runs (8 atoms): 7 s (75 k-points) and 12 s (200 k-points) on 4 vCPUs (AMD EPYC).", "r²SCAN single point with band energies, 2 runs (8 atoms, 75 k-points): 9 s (bands at 3 k-points) and 16 s (bands at 49 k-points) on 4 vCPUs (AMD EPYC).", "r²SCAN+SOC single point with band energies, 3 runs (8 atoms, 75 k-points): from 13 s (bands at 23 k-points) to 27 s (bands at 82 k-points) on 16 vCPUs (AMD EPYC), summing to 55 s.", "r²SCAN+SOC single point with band energies (8 atoms, 75 k-points, bands at 3 k-points): 18 s on 4 vCPUs (AMD EPYC).", "BoltzTraP2, band interpolation and Boltzmann transport (8 atoms, 16 bands, 107 irreducible k-points): 8 s on 4 vCPUs (Intel Xeon).", "BoltzTraP2, band interpolation and search for valleys (8 atoms, 16 bands, 107 irreducible k-points): 7 s on 4 vCPUs (Intel Xeon).", "Together these used 20 vCPU-minutes."]}}